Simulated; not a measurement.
{"formula": "Np(SeO3)2", "space_group": "P2_1/c", "property": "relaxed structure and formation energy", "method": {"name": "r²SCAN", "program": "dft", "known_error": "On compounds of Pa to Cm in our tests, with or without rVV10, it missed over 50 measured formation enthalpies by 0.07 to 0.08 eV per atom and 147 volumes by 2.2% on average."}, "notes": ["The values with spin–orbit coupling rest on a further run, with no atom moved and the spins started along c. All the others leave it out. With Pa to Cm we haven't tested the coupling's effect on the formation energy against measurement, and it can differ much between functionals and between programs.", "The hull is built from a list of measured and predicted phases of these elements, in the same method. Most of those were relaxed by a learned potential and then loosely by DFT, which in a few left the potential's cell as it was.", "In our tests the cohesive energies of Th to Cm missed by up to 1 eV per atom.", "A label such as Se1 counts that element's sites, in the structure's order.", "The formation energy is relative to α-Np, trigonal Se and O₂ molecules.", "A partly filled 5f shell has several states in r²SCAN, and a calculation can end in one that is up to 0.1 eV per atom above the lowest, with another gap and another ranking of the magnetic orders.", "The moments on neptunium are the spins alone, without the orbital moment, which opposes the spin and is usually as large or larger. The real moments on neptunium, and their order, may be quite different, or they may vanish.", "Neptunium has no stable isotope, so this crystal is radioactive.", "r²SCAN can choose the wrong magnetic order, or give one to a crystal that really has none."], "values": {"formation_energy_eV_per_atom": -1.77, "energy_above_hull_meV_per_atom": 0, "cohesive_energy_eV_per_atom": 4.71, "band_gap_eV": 1.39, "gap_is_direct": false, "least_direct_gap_eV": 1.45, "density_g_per_cm3": 6.13, "volume_Å3_per_atom": 14.77, "magnetic_order": "ferromagnetic", "kind_of_order_is_decided_in_this_method": true, "net_moment_μB_per_formula_unit": 3.0, "formation_energy_with_spin_orbit_eV_per_atom": -1.768, "band_gap_with_spin_orbit_eV": 1.31, "dimensions_of_bonding": 3, "is_polar": false, "nearest_neighbours_Å": {"Se–O": 1.68, "Np–O": 2.24}, "neighbours": {"Np": "8 O at 2.24 to 2.56 Å", "Se1 and Se2": "3 O at 1.68 to 1.74 Å [SeO₃ trigonal pyramid]", "O1 and O4": "1 Se at 1.72 to 1.74 Å and 2 Np at 2.34 to 2.56 Å", "O2, O3, O5 and O6": "1 Se at 1.68 to 1.72 Å and 1 Np at 2.24 to 2.34 Å"}, "lowest_mixture_of_other_formulas": [{"formula": "NpSe2O7", "space_group": "P-1", "share_of_atoms": 0.889, "formation_energy_eV_per_atom": -1.668, "structure_is_by_analogy": true}, {"formula": "NpO2", "space_group": "Fm-3m", "share_of_atoms": 0.067, "formation_energy_eV_per_atom": -3.689, "structure_is_from": "the Materials Project"}, {"formula": "Se", "share_of_atoms": 0.044}], "energy_above_that_mixture_meV_per_atom": -42}, "measured": ["Measured at an unlisted temperature: a = 7.009 Å, b = 10.583 Å, c = 8.539 Å and β = 124.78° (Diefenbach et al., Inorganic Chemistry, 2014; COD 4340084). The relaxed volume is 2.2% larger. In the measured cell, the relaxed fractional coordinates put every atom within 0.23 Å of its measured place.", "Measured: volume 14.45 Å³/atom (296 K, diffraction)."], "structure": {"cell": {"a": 7.027, "b": 10.756, "c": 8.663, "beta": 125.71}, "sites": [["Np", "4e", 0.2454, 0.0976, 0.4896], ["Se", "4e", 0.1947, 0.7164, 0.9321], ["Se", "4e", 0.2853, 0.0733, 0.0718], ["O", "4e", 0.009, 0.6021, 0.916], ["O", "4e", 0.0512, 0.7428, 0.2018], ["O", "4e", 0.1512, 0.0846, 0.1828], ["O", "4e", 0.3878, 0.6057, 0.9569], ["O", "4e", 0.4131, 0.2176, 0.1227], ["O", "4e", 0.4707, 0.016, 0.782]], "relaxed_in": "r²SCAN", "before_relaxation": {"source": "a measured one from the Crystallography Open Database", "space_group": "P2_1/c", "cell": {"a": 7.009, "b": 10.583, "c": 8.539, "beta": 124.78}, "sites": [["Np", "4e", 0.243, 0.0972, 0.4833], ["Se", "4e", 0.1942, 0.7159, 0.9297], ["Se", "4e", 0.2914, 0.0683, 0.0679], ["O", "4e", 0.0071, 0.6009, 0.9122], ["O", "4e", 0.0597, 0.7397, 0.202], ["O", "4e", 0.1639, 0.0926, 0.185], ["O", "4e", 0.3818, 0.6023, 0.951], ["O", "4e", 0.4097, 0.2118, 0.0955], ["O", "4e", 0.4683, 0.0196, 0.7845]]}}, "notes_on_the_results": {"notes": ["DFT reaches this structure both by itself and after a learned potential has taken the relaxation's first steps. No distortion of lower symmetry was looked for, except any that an order of spins or orbitals brings, so the crystal may be unstable against one.", "Through its 8 O, Np shares edges with 2 Np and 1 Se, and corners with 6 Se. Through its 3 O, Se1 shares an edge with 1 Np, and corners with 3 Np. Through its 3 O, Se2 shares corners with 3 Np.", "By learned potentials' estimate, a mixture with Np₃O₄(SeO₃)₃ (from the Materials Project, space group Pbca), which is not calculated here, lies about 8 meV per atom below the lowest calculated mixture of competing phases. The estimate rests on a structure that a learned potential relaxed, and DFT didn't.", "An estimate puts this formula's other structure higher. It rests on a stored DFT result in the DFT code's r²SCAN+rVV10, shifted by a fit to the scale of the DFT code's r²SCAN. Only the shift depends on a structure that a learned potential relaxed. The nearest is in space group Pna2_1, and is estimated to lie about 10 meV per atom higher.", "The relaxed crystal is itself among the listed phases, one from the Materials Project, and the Materials Project or the COD lists a sample in its space group.", "The band gap is indirect, from a point near k = (0.53, 0, −0.2) to Γ. Both edges of the gap belong to the majority spin. The least direct gap within one spin lies at a point near k = (0.39, 0, −0.7). r²SCAN puts the filled 5f levels of neptunium too high and the empty ones too low, so the real gap may be much wider than r²SCAN's, as it was by 1.5 to 2 eV in our tests of three dioxides. Here k is in the reciprocal axes of the conventional cell."]}, "run_times": {"relaxation_and_ground_state": ["The learned potential PET-OMat, first guess at the structure, which DFT may not use (36 atoms): 14 s on 4 vCPUs (AMD EPYC).", "r²SCAN single point, 21 runs (spin-polarised): from 49 s (36 atoms, 12 k-points, light settings) to 17 min (36 atoms, 108 k-points) on 16 vCPUs (AMD EPYC), summing to 74 min.", "r²SCAN single point, 5 runs (36 atoms, 12 k-points, light settings): from 2.3 min to 4.7 min (both of those: spin-polarised) on 4 vCPUs (AMD EPYC), summing to 17 min.", "r²SCAN relaxation, 2 runs (36 atoms, spin-polarised): 6.1 min (12 k-points, 10 steps) and 7.4 min (20 k-points, 11 steps) on 16 vCPUs (AMD EPYC).", "r²SCAN single point with band energies, 3 runs (36 atoms, spin-polarised): from 96 s (12 k-points, bands at 21 k-points) to 7.2 min (108 k-points, bands at 71 k-points) on 16 vCPUs (AMD EPYC), summing to 15 min.", "r²SCAN+SOC single point with band energies (36 atoms, 12 k-points, bands at 21 k-points): 11 min on 16 vCPUs (AMD EPYC).", "Together these used 31 vCPU-hours."]}}